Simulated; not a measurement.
{"formula": "Fe2Pd2Au", "space_group": "C2/m", "property": "magnetocrystalline anisotropy and orbital moments", "method": {"name": "r²SCAN with spin–orbit coupling, in the projected form, by second variation, summed by tetrahedra", "program": "dft", "known_error": "On 20 ferromagnetic metals in our tests, given their measured structures and orders, it had the measured easy direction for 16 and the anisotropy constant within a factor of two for 10, but another order can reverse its sign. r²SCAN has no unique form for spins that can tilt. On 60 random magnets with small cells, in the DFT code but with smearing, older PAW data and coarser k-meshes, the spin–orbit part in its multicollinear form, which we trust less, differed from the projected form's by a median of 21%, and had the other sign for 6. In the projected form, second variation came within 10% of self-consistent runs for 56 of the 58 of those that had both."}, "notes": ["The anisotropy field is 2K/M, the magnetic hardness is √(K/μ₀M²), and the bound on the energy product is for a coercivity as large as that field.", "With so heavy an element, second variation can be a third off a self-consistent result.", "The anisotropy is for 0 K, and includes the dipolar energy. We haven't tested the orbital moments against measurements.", "The remaining notes are on the crystal's structure and ground state.", "r²SCAN puts the magnetic metals Cr, Fe and Co too low in energy beside many of their compounds, so one that has been made can seem unstable, most of all where that element is among its competing phases.", "r²SCAN can give a metal moments that are too large, or that the real one lacks, and can choose the wrong order."], "structure": {"cell": {"a": 8.241, "b": 4.052, "c": 5.682, "beta": 129.81}, "sites": [["Fe", "4i", 0.4177, 0, 0.2279], ["Pd", "4i", 0.2073, 0, 0.6304], ["Au", "2a", 0, 0, 0]], "relaxed_in": "r²SCAN", "starting_structure": "a calculated one from the Alexandria database"}, "values": {"anisotropy_constant_MJ_per_m3": 0.65, "anisotropy_energy_meV_per_magnetic_atom": 0.15, "easy_axis": "[1 0 0.44]", "hard_axis": "[0.29 0 1]", "direction_is_clear_of_the_k_point_error": true, "anisotropy_field_T": 1.5, "magnetic_hardness_parameter": 0.8, "bound_on_the_energy_product_kJ_per_m3": 252, "spin_magnetisation_T": 1.12, "orbital_moments_μB": {"spins along [1 0 0.44]": {"Fe": 0.051, "Pd": 0.03, "Au": 0.031}, "spins along b": {"Fe": 0.046, "Pd": 0.029, "Au": 0.036}}}, "ground_state": {"method": "r²SCAN", "program": "dft", "energy_above_hull_meV_per_atom": 43, "magnetic_order": "ferromagnetic"}, "notes_on_the_results": {"notes": ["Spin–orbit coupling is added to the collinear state by second variation. In r²SCAN the spin moments within atomic spheres are Fe 3.28, Pd 0.30, Au 0.07 μB. The magnetic atoms are taken to be those of Fe.", "The easiest direction is [1 0 0.44]. Spins along b cost 0.148 meV per magnetic atom more, and along [0.29 0 1], the hardest, 0.334. The barrier between the first two is K = 0.65 MJ/m³, to within about 0.04 from the k-points and how they are summed.", "In meV per magnetic atom, the energy along b less that along [1 0 0.44] is made of +0.152 from spin–orbit coupling in second variation with smearing, +0.004 from removing the smearing and −0.009 from the dipolar fields between the atoms (without a sample's shape). Half the change in each element's spin–orbit energy is Fe +0.085, Pd −0.108, Au +0.179. That splits what two elements cause together equally between them, and would add up to the first part if second order were exact.", "Orbital moments are means over a site's atoms, projected on orthogonalised (Löwdin) atomic orbitals, in second variation, and positive where parallel to the atom's spin.", "The dipolar part is summed over the spin density of the run without spin–orbit coupling. It leaves out each atom's field on itself, taking an atom to be all the points that lie nearest to it.", "In its projected form, r²SCAN sees the spin density only along the direction that is being tested, so a tilt of the spins away from that direction has no exchange field.", "The finest k-mesh has 15,309 points. The directions' energies are summed on it by tetrahedra, which have no smearing but converge more slowly with the k-mesh. The density, the spin and orbital moments and the elements' shares have a Gaussian smearing of 0.1 eV. The PAW data and the cutoff, of 561 eV, are the defaults of the DFT code."]}, "run_times": {"this_property": ["r²SCAN single point (5 atoms, 567 k-points, spin-polarised): 40 s on 4 vCPUs (Intel Xeon).", "NumPy and SciPy, dipolar sum over the spin density: 3 s on 4 vCPUs (Intel Xeon).", "r²SCAN single point with force-theorem magnetic anisotropy, continued from the converged state, 2 runs (5 atoms, 567 k-points, spin-polarised): 17 min (4,536-point k-mesh for the non-self-consistent bands) and 44 min (15,309-point k-mesh for the non-self-consistent bands) on 4 vCPUs (Intel Xeon).", "Together these used 4.1 vCPU-hours."]}}